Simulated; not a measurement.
{"formula": "Sc3ZnN", "space_group": "Cmcm", "property": "magnetic ground state among collinear orders", "method": {"name": "r²SCAN", "program": "dft", "known_error": "On metals with no moment on V to Ni or in an f shell in our tests, it told rightly whether a magnet has a net moment or is an antiferromagnet in 4 of 7, gave moments to 7 of 18 that have no magnetic order, and made weak magnets' moments several times too large. Its competing phases and elements may have used any of our builds. Put on one zero, their energies agreed within 0.13 meV per atom in nine of ten, but about one magnetic run in fifty ended in another state."}, "notes": ["The moments are spins alone, and a site's is that within a sphere whose radius is about 0.4 of its atom's shortest bond.", "A label such as Sc1 counts that element's sites, in the structure's order.", "r²SCAN can give a metal moments that are too large, or that the real one lacks, and can choose the wrong order."], "caution": "Some of these results are doubtful; see the notes after them.", "structure": {"cell": {"a": 3.272, "b": 11.718, "c": 8.818}, "sites": [["Sc", "4c", 0, 0.0467, 0.25], ["Sc", "8f", 0, 0.376, 0.0488], ["Zn", "4c", 0, 0.7442, 0.25], ["N", "4a", 0, 0, 0]], "relaxed_in": "r²SCAN", "starting_structure": "a calculated one from the Alexandria database"}, "values": {"magnetic_order": "ferromagnetic", "kind_of_order_is_decided_in_this_method": false, "net_moment_μB_per_formula_unit": 0.78, "magnetisation_T": 0.11, "site_moments_μB": {"Sc1": 0.16, "Sc2": 0.07}, "spin_polarisation_at_fermi_level_percent": -41, "list_of_orders": [{"order": "parallel spins", "energy_meV_per_magnetic_atom": 0}, {"order": "no moments", "energy_meV_per_magnetic_atom": 34}]}, "ground_state": {"method": "r²SCAN", "program": "dft", "energy_above_hull_meV_per_atom": 102}, "notes_on_the_results": {"notes": ["A rougher run with slight opposed spins ended close enough in energy to parallel spins that those may not be the lowest, so the kind of order isn't decided.", "By their coarse meshes of k-points, the list's energies can be several meV off.", "The polarisation is averaged over about 0.1 eV, and is negative since it favours the minority spin.", "The crystal lies 102 meV per atom above another structure of this formula, one from OQMD in space group R-3c.", "The pairs that N bridges at over 140° are Sc–N–Sc at 4.54 Å (180°).", "This is the lowest state found from 11 collinear starts. The list's distances and energies, per magnetic atom, are from rougher runs with fewer k-points, on the structure relaxed from parallel spins. With the two compared states relaxed and with the full k-points, the best other state lies 24 meV per magnetic atom higher. Most of the moment lies outside the spheres of the atoms that count as magnetic, so these energies aren't couplings between those atoms' spins. One rougher run, whose opposed spins are slight within the atomic spheres, ended 9.8 meV per magnetic atom above parallel spins, and isn't counted among the other states. So parallel spins may lead by less or not at all. The atoms that count as magnetic here are 1/3 of the Sc."]}}